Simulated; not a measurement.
{"formula": "ScHfNi2Al4", "space_group": "Amm2", "property": "Bader charges", "method": {"name": "r²SCAN, with Bader's analysis of the density", "program": "our DFT code", "known_error": "In our tests on over 100 crystals, our DFT code's and VASP's mean charges of an element differed by 0.01 e in the median, and by about 0.3 e at most, in perchlorates, where our DFT code's match a calculation with all the electrons."}, "notes": ["Sites are numbered by element in the order of the structure's list, and are given only where an element's atoms differ by 0.05 e or more.", "A Bader charge is not an oxidation state: in a salt it's usually smaller, and in an alloy it also counts how the atoms share the space.", "Our own script averages the atoms' charges, and gives any maximum of the density on a bond between two like atoms of a non-metal or metalloid to those atoms.", "Electrons between the atoms, as in an electride, count as an atom's unless the density has a maximum there.", "The values leave out spin–orbit coupling."], "structure": {"cell": {"a": 6.523, "b": 4.016, "c": 9.461}, "sites": [["Sc", "2a", 0, 0, 0], ["Hf", "2b", 0.5, 0, 0.1358], ["Ni", "2a", 0, 0, 0.2756], ["Ni", "2b", 0.5, 0, 0.8599], ["Al", "4c", 0.2008, 0, 0.7124], ["Al", "4c", 0.301, 0, 0.4235]], "relaxed_in": "r²SCAN", "starting_structure": "a calculated one from the Open Quantum Materials Database"}, "values": {"mean_charges_e": {"Sc": 1.52, "Hf": 1.36, "Ni": -3.3, "Al": 0.93}, "charges_of_unlike_sites_e": {"Ni1": -3.2, "Ni2": -3.4, "Al1": 0.87, "Al2": 0.99}, "mean_basin_volumes_Å3": {"Sc": 11.3, "Hf": 15.6, "Ni": 25.6, "Al": 11.4}}, "ground_state": {"method": "r²SCAN", "program": "our DFT code", "energy_above_hull_meV_per_atom": 1, "magnetic_order": "none"}, "run_times": {"this_property": ["Our DFT code, r²SCAN single point with Bader charges (8 atoms, 800 k-points): 55 s on 4 vCPUs (AMD EPYC)."]}}